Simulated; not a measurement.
{"formula": "CaSe", "space_group": "Fm-3m", "property": "an insulator's quasiparticle gap, with spin–orbit coupling", "method": {"name": "G₀W₀ with spin–orbit coupling, starting from the crystal as relaxed in r²SCAN+rVV10", "program": "dft", "run_in": "G₀W₀ with spin–orbit coupling", "as_run": ["G₀W₀ from r²SCAN, by the DFT code, on the structure that r²SCAN+rVV10 relaxed in the DFT code, with the screening's full dependence on frequency and without phonons. Each band edge is then moved as spin–orbit coupling moves it in r²SCAN."], "by_quantity": ["band gap, least direct gap: G₀W₀ from r²SCAN, plus r²SCAN's shift by spin–orbit coupling"], "in_general": "One step of many-body perturbation theory corrects the band edges, usually r²SCAN's. With elements beyond Ni, each then moves as spin–orbit coupling moves it in r²SCAN. Excitons and phonons are left out. On 23 heavy-atom crystals it missed measured gaps by 0.2 eV on average and 0.9 at worst, mostly too wide. Beyond those, CsF's was 0.8 too narrow. Copper's filled d levels make gaps about 1 eV too narrow, probably partly because our basis is incomplete. The DFT code calculates the quasiparticle levels, and r²SCAN's with and without the coupling. Our own scripts extrapolate the first in plane waves and k-points, interpolate them onto the crystal's denser bands, and add the coupling's effect.", "caveats": ["No parameter was fitted to measurement, but r²SCAN is G₀W₀'s usual start here because it came nearest to measured gaps in tests, which may have included this crystal."]}, "notes": ["G₀W₀ from r²SCAN, by the DFT code, on the structure that r²SCAN+rVV10 relaxed in the DFT code, with the screening's full dependence on frequency and without phonons. Each band edge is then moved as spin–orbit coupling moves it in r²SCAN."], "structure": {"cell": {"a": 5.909}, "sites": [["Ca", "4a", 0, 0, 0], ["Se", "4b", 0.5, 0.5, 0.5]], "relaxed_in": "r²SCAN+rVV10", "starting_structure": "a measured one from the Crystallography Open Database"}, "values": {"band_gap_by_G₀W₀_plus_r²SCAN's_shift_by_spin–orbit_coupling_in_eV": 3.87, "least_direct_gap_by_G₀W₀_plus_r²SCAN's_shift_by_spin–orbit_coupling_in_eV": 4.91, "excess_of_the_least_direct_gap_over_the_band_gap_by_G₀W₀_plus_r²SCAN's_shift_by_spin–orbit_coupling_in_eV": 1.04}, "notes_on_the_results": {"notes": ["Band gap in G₀W₀, with spin–orbit coupling: 3.87 eV, indirect, from Γ to X. The least direct gap is 4.91 eV, at X. Without the coupling the band gap is 4.00 eV. The steps and the error that follow are of that gap.", "In r²SCAN without rVV10, G₀W₀'s two edge states lie 2.49 eV apart. With bare exact exchange in place of r²SCAN's exchange and correlation they would lie 9.3 eV apart, so screening takes back 5.3 eV. The quasiparticles' weights Z are 0.79 at the top and 0.81 at the bottom.", "Convergence: 128 k-points, with the screening and the empty bands cut off at 100 eV, give an unconverged 3.80 eV. Extrapolating the mesh, from 64 and 128 points, changes that by +0.03 eV. Extrapolating the basis, by runs with harder PAW files and cutoffs of up to 600 eV on a coarser mesh, changes it by +0.18 eV. The numerical error is about ±0.06 eV, mostly from the basis."], "on_the_method": {"caveats": ["The numerical error is about ±0.06 eV, mostly from the basis."], "uncertainty_of_the_calculation": {"band gap": "0.06 eV"}}}, "run_times": {"this_calculation": ["G₀W₀@r²SCAN quasiparticle energies with their ground state, 6 runs (2 atoms): from 2 s (2×2×2 k-mesh, 130 bands, 100 eV screening cutoff) to 3.7 min (2×2×2 k-mesh, 1,734 bands, 600 eV screening cutoff) on 4 vCPUs (Intel Xeon), summing to 5.7 min.", "r²SCAN single point, 2 runs (2 atoms): 1 s (6×6×6 k-mesh) and 1 s (9×9×9 k-mesh) on 4 vCPUs (Intel Xeon 6975P-C).", "r²SCAN single point with band energies, 2 runs (2 atoms, 6×6×6 k-mesh): 1 s (bands at 46 k-points) and 1 s (bands at 6 k-points) on 4 vCPUs.", "r²SCAN+SOC single point with band energies (2 atoms, 6×6×6 k-mesh, with a search for the band edges over many further k-points): 8 s on 4 vCPUs (Intel Xeon).", "Together these used 24 vCPU-minutes."]}}